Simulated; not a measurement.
{"formula": "CaMg2Bi2", "space_group": "P-3m1", "property": "the band gap in LAK, TASK, mTASK or HLE17, semilocal stand-ins for a hybrid", "method": {"name": "a meta-GGA made for gaps, starting from the crystal as relaxed in r²SCAN+rVV10", "program": "VASP 6.6.1", "settings": {"functional": "mTASK"}, "run_in": "mTASK", "in_general": "Each meta-GGA is self-consistent on the ground state's structure and magnetic order, without spin–orbit coupling. In our tests against measured gaps, mean errors for s–p semiconductors and wide-gap insulators were: TASK +0.1 and −0.5 eV, mTASK +0.4 and +0.5, LAK −0.2 and −2.4, HLE17 −0.3 and −1.7, and r²SCAN −0.6 and −2.5. All were low for oxides with empty d shells, and TASK averaged −0.7 in oxides and fluorides. VASP gives the levels, and our own scripts find the band edges. Any check in GPAW calls Libxc through a wrapper of our own for LAK and HLE17, and makes some of its PAW files afresh.", "caveats": ["With Tl, Pb or Bi, mTASK's gaps lay 1.0 eV over the measured ones on average in our six tests, partly for want of spin–orbit coupling."]}, "notes": ["With Tl, Pb or Bi, mTASK's gaps lay 1.0 eV over the measured ones on average in our six tests, partly for want of spin–orbit coupling."], "values": {"band_gap_in_mTASK_in_eV": 2.05, "excess_of_the_least_direct_gap_over_the_band_gap_in_mTASK_in_eV": 0.31}, "structure": {"cell": {"a": 4.735, "c": 7.652}, "sites": [["Ca", "1a", 0, 0, 0], ["Mg", "2d", "1/3", "2/3", 0.3715], ["Bi", "2d", "1/3", "2/3", 0.7591]], "relaxed_in": "r²SCAN+rVV10", "starting_structure": "a measured one from the Crystallography Open Database"}, "notes_on_the_results": {"notes": ["Band gap in mTASK, by VASP, on the structure that r²SCAN+rVV10 gave: 2.05 eV, indirect, from Γ to a point near k = (0, 0.45, 0.29). The least direct gap is 2.37 eV, at Γ. Here k is in the reciprocal axes of the conventional cell.", "Band gap in r²SCAN+rVV10 itself, by our DFT code in the ground state: 1.05 eV, indirect, from Γ to M."]}, "run_times": {"this_calculation": ["VASP, mTASK ground state and band-edge search (5 atoms, 75 k-points): 71 s on 16 vCPUs (AMD EPYC)."]}}